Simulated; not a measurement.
{"formula": "C4H2CoN2O5S", "space_group": "P2_1", "property": "refractive index and optical absorption", "method": {"name": "r²SCAN+rVV10 by independent particles, moved to HSE06's gap, without excitons, local fields, phonons or spin–orbit coupling", "program": "dft", "known_error": "We have no test on magnets, and in our tests on 54 other crystals with direct gaps over 1.2 eV, it missed the refractive index measured below the gap by 3% on average."}, "notes": ["The onsets share the error of HSE06's gap. In our tests on 44 magnetic insulators of 3d metals, HSE06 missed the measured gap, mostly an edge of absorption, by 0.7 eV on average, and was usually too wide.", "Coordinates of k are in the reciprocal axes of the conventional cell.", "The remaining notes are on the crystal's structure and ground state.", "Without a U, the gap in r²SCAN+rVV10 of a compound with moments on an open d shell can be several times too narrow.", "r²SCAN+rVV10 can choose the wrong magnetic order, or give one to a crystal that really has none."], "caution": "Some of these results are doubtful; see the notes after them.", "values": {"refractive_index_at_long_wavelengths": 1.87, "electronic_permittivity": 3.48, "refractive_index_at_589_nm": 1.93, "refractive_index_at_589_nm_by_polarisation": {"along b": 1.84, "nearly perpendicular to the bc plane": 1.85, "at 6° from c": 2.09}, "birefringence_at_long_wavelengths": 0.203, "birefringence_at_589_nm": 0.249, "abbe_number": 17, "onset_of_direct_absorption_at_1_per_μm_eV": 3.35, "onset_above_band_gap_eV": 0.04, "onset_of_direct_absorption_at_10_per_μm_eV": 3.49, "direct_absorption_at_589_nm_per_μm": 0, "efficiency_of_an_ideal_solar_cell_0.5_μm_thick_by_direct_absorption_percent": 1.9}, "structure": {"cell": {"a": 6.995, "b": 6.993, "c": 13.214, "beta": 91.13}, "sites": [["Co", "2a", 0.2024, 0, 0.3189], ["Co", "2a", 0.2755, -0.0008, 0.8204], ["C", "2a", 0.1013, 0.3167, 0.1911], ["C", "2a", 0.1909, 0.1767, 0.1205], ["C", "2a", 0.2108, 0.3402, 0.9382], ["C", "2a", 0.2267, 0.1836, 0.0157], ["C", "2a", 0.398, 0.0688, 0.511], ["C", "2a", 0.4153, 0.0627, 0.6177], ["C", "2a", 0.4278, 0.6279, 0.3106], ["C", "2a", 0.4539, 0.5845, 0.5691], ["O", "2a", 0.0084, 0.4528, 0.1539], ["O", "2a", 0.0715, 0.4165, 0.6797], ["O", "2a", 0.1185, 0.2763, 0.284], ["O", "2a", 0.189, 0.5091, 0.9629], ["O", "2a", 0.2313, 0.2832, 0.8471], ["O", "2a", 0.2819, 0.5839, 0.5459], ["O", "2a", 0.2956, 0.7249, 0.3463], ["O", "2a", 0.3525, 0.7231, 0.8245], ["O", "2a", 0.4523, 0.5885, 0.2186], ["O", "2a", 0.4786, 0.0872, 0.34], ["N", "2a", 0.2199, 0.0317, 0.4786], ["N", "2a", 0.2304, 0.006, 0.161], ["N", "2a", 0.2525, 0.0108, 0.661], ["N", "2a", 0.2907, 0.0171, 0.9811], ["H", "2a", 0.1384, 0.3859, 0.7439], ["H", "2a", 0.1572, 0.4915, 0.6355], ["H", "2a", 0.2837, 0.6337, 0.8694], ["H", "2a", 0.3999, 0.6578, 0.7639], ["S", "2a", 0.0856, 0.9827, 0.5742], ["S", "2a", 0.3042, 0.8619, 0.0728]], "relaxed_in": "r²SCAN+rVV10", "starting_structure": "a measured one from the Crystallography Open Database"}, "ground_state": {"method": "r²SCAN+rVV10", "program": "dft", "energy_above_hull_meV_per_atom": 186, "magnetic_order": "antiferromagnetic"}, "notes_on_the_results": {"notes": ["Every transition is moved up by 1.71 eV, which makes the least direct gap 3.34 eV, as in HSE06. The band gap in HSE06 is 3.31 eV, and without phonons nothing is absorbed between the two.", "The transition across r²SCAN+rVV10's least direct gap, at the zone-boundary point k = (0.5, 0.5, −0.5), is forbidden or nearly so: its Kane energy 2|p|²/m is under 0.01 eV. The first transition at that point whose mean Kane energy is 1 eV or more lies 2.68 eV higher.", "The polarisations' onsets lie close together: their spread, from where one reaches 1 per μm to where all do, is 0.05 eV.", "Up to 10 eV, the mean ε₂, smoothed by 0.1 eV, has 5 peaks, of which the lowest in energy and the most prominent are 2.1 at 3.6 eV, 4.0 at 6.0 eV, 2.2 at 7.4 eV and 2.3 at 8.1 eV.", "The shift exceeds the gap that it corrects, so the strength of the absorption near the edge is uncertain. Where that absorption is strong, the index is uncertain too, even at long wavelengths. In a magnet one shift for all transitions is crude, and those within an ion's own shell, which colour many such crystals, are missing."]}, "run_times": {"this_property": ["HSE06 single point with band energies (60 atoms, 12 k-points, bands at 6 k-points, spin-polarised): 2.3 min on 32 vCPUs (AMD EPYC).", "r²SCAN+rVV10 single point with independent-particle optics (60 atoms, 64 k-points, 334 bands, k·p interpolation between the k-points, spin-polarised): 8.5 min on 16 vCPUs (Intel Xeon).", "r²SCAN+rVV10 single point with independent-particle optics (60 atoms, 64 k-points, 1 k-point for the optics, 99 empty bands, spin-polarised): 10 min on 16 vCPUs (AMD EPYC).", "Together these used 6.2 vCPU-hours."]}}